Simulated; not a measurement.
{"formula": "ScInSe2", "space_group": "R-3m", "property": "electronic permittivity and Born charges", "method": {"name": "HSE06 perturbation theory, with the ions held, on the structure from r²SCAN+rVV10", "program": "dft", "known_error": "In our tests of HSE06 on 19 crystals without moments, the electronic permittivity was typically 2% from the measured one, and at worst 35% too low."}, "notes": ["Those differ slightly, which adds to the error of any difference between the runs, and can by itself fail a check.", "The indices and the reflectance, at normal incidence, hold well below the gap and above the vibrations, and the polarisability is by Clausius and Mossotti's relation. A single permittivity is a mean over directions, and the single index and the reflectance follow from the mean electronic permittivity. The principal indices are listed lowest first, and the birefringence is their spread.", "Tensors have x along a and y in the plane of a and b, and a Born tensor is that of the atom at its site's listed position, with a row for each direction of the field.", "The structure's stability wasn't tested in HSE06."], "caution": "Some of these results are doubtful; see the notes after them.", "values": {"electronic_permittivity": 9.87, "refractive_index": 3.14, "principal_refractive_indices": [3.038, 3.038, 3.338], "birefringence": 0.3, "reflectance_below_the_gap": 0.267, "electronic_polarisability_Å3_per_formula_unit": 17.8, "electronic_permittivity_tensor": [[9.23, 0, 0], [0, 9.23, 0], [0, 0, 11.1]], "born_charges_e": [{"site": "Sc", "mean": 3.73, "tensor": [[4.23, 0, 0], [0, 4.23, 0], [0, 0, 2.74]]}, {"site": "In", "mean": 2.64, "tensor": [[2.0, 0, 0], [0, 2.0, 0], [0, 0, 3.94]]}, {"site": "Se", "mean": -3.19, "tensor": [[-3.11, 0, 0], [0, -3.11, 0], [0, 0, -3.34]]}]}, "structure": {"cell": {"a": 3.896, "c": 22.827}, "sites": [["Sc", "3a", 0, 0, 0], ["In", "3b", 0, 0, 0.5], ["Se", "6c", 0, 0, 0.2665]], "relaxed_in": "r²SCAN+rVV10", "starting_structure": "a calculated one, made by putting other elements into a structure from the Materials Project or the Crystallography Open Database and relaxing it with the learned potential PET-OMat"}, "ground_state": {"method": "r²SCAN+rVV10", "program": "dft", "energy_above_hull_meV_per_atom": 36, "magnetic_order": "none"}, "notes_on_the_results": {"notes": ["The field's first k-mesh was too coarse, so HSE06's response is from a finer one.", "Where the gap without exact exchange is narrow or closed, as it is here, HSE06's electronic permittivity can be far off.", "The remaining notes are on the crystal's structure and ground state.", "In r²SCAN+rVV10, a gap as narrow as this crystal's is often half the real one, or less."]}, "run_times": {"this_property": ["HSE06 single point (4 atoms, 100 k-points): 10 s on 16 vCPUs (AMD EPYC).", "HSE06 DFPT permittivity and Born charges with their ground state (4 atoms, 100 k-points): 11 min on 16 vCPUs (AMD EPYC).", "HSE06 DFPT permittivity and Born charges with their ground state (4 atoms, 432 k-points, 576-point k-mesh for the field's response in a reduced basis, 2,592-point k-mesh for the sum of the electric susceptibility, 3×3×3 k-mesh for the exact exchange in that response): 13 min on 32 vCPUs (AMD EPYC).", "r²SCAN DFPT permittivity and Born charges with their ground state (4 atoms, 100 k-points): 70 s on 4 vCPUs (AMD EPYC).", "r²SCAN DFPT permittivity and Born charges with their ground state (4 atoms, 256 k-points, further k-points of its own for the field's response): 45 s on 4 vCPUs (Intel Xeon 6975P-C).", "Together these used 10 vCPU-hours."]}}